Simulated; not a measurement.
{"formula": "Sr3Ag7Zn2", "space_group": "R-3m", "property": "plasma frequency and Fermi velocity", "method": {"name": "r²SCAN", "program": "The DFT code and BoltzTraP2 26.3.1", "known_error": "In our tests on 28 metals, its plasma frequencies missed the measured ones by 13% in the median and were mostly too high, most of all in the magnets Fe and FeSn, at 1.7 and 2.6 times the measured."}, "notes": ["BoltzTraP2 interpolated the bands from 663 irreducible k-points. The sums over the Fermi surface are at 300 K, without spin–orbit coupling. The plasma frequency is Drude's, unscreened. All electrons are taken to have one mean free path λ, which isn't calculated. Correlations that make electrons heavier are left out."], "structure": {"cell": {"a": 5.824, "c": 27.106}, "sites": [["Sr", "3a", 0, 0, 0], ["Sr", "6c", 0, 0, 0.1423], ["Ag", "3b", 0, 0, 0.5], ["Ag", "18h", 0.166, 0.834, 0.4116], ["Zn", "6c", 0, 0, 0.3318]], "relaxed_in": "r²SCAN", "starting_structure": "a calculated one from the Alexandria database"}, "values": {"plasma_frequency_eV": 4.08, "rms_fermi_velocity_1e5_m_per_s": 5.14, "resistivity_times_mean_free_path_1e-16_ohm_m2": 18.5, "lowest_plasma_frequency_eV": 3.78, "highest_plasma_frequency_eV": 4.61, "resistivity_times_mean_free_path_along_best_axis_1e-16_ohm_m2": 13.7, "resistivity_times_mean_free_path_along_worst_axis_1e-16_ohm_m2": 22.3}, "ground_state": {"method": "r²SCAN", "program": "dft", "energy_above_hull_meV_per_atom": 44, "magnetic_order": "none"}, "notes_on_the_results": {"notes": ["The plasma frequency is 3.78 eV in the ab plane and 4.61 along c, with a root mean square of 4.08. On their own k-mesh, these sums have 0.53 states per eV and atom at the Fermi level.", "The resistivity times λ is 22.3 × 10⁻¹⁶ Ω m² in the ab plane and 13.7 along c, with a harmonic mean of 18.5."]}, "run_times": {"this_property": ["r²SCAN single point with band energies (12 atoms, 196 k-points, bands at 35 k-points): 64 s on 4 vCPUs (Intel Xeon).", "r²SCAN single point with band energies, 6 runs (12 atoms, 196 k-points): from 16 s (bands at 213 k-points) to 38 s (bands at 320 k-points) on 16 vCPUs, summing to 2.8 min.", "BoltzTraP2, band interpolation and Boltzmann transport, 4 runs (12 atoms, 6 bands): from 3 s (35 irreducible k-points) to 10 s (663 irreducible k-points) on 4 vCPUs (AMD EPYC), summing to 26 s.", "Together these used 51 vCPU-minutes."]}}